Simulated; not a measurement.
{"formula": "Cs3SrPb2Cl9", "space_group": "P-3m1", "property": "spin–orbit splittings at the band edges", "method": {"name": "r²SCAN with spin–orbit coupling", "program": "dft", "known_error": "In our tests on 11 semiconductors with no atom heavier than tellurium, r²SCAN's split-off energies were typically 5% under the measured ones (in Carrier and Wei, arXiv:cond-mat/0403409), while its gaps are usually too narrow, and its spin splittings have had only one test against measurement (Sakano et al., arXiv:1205.3005)."}, "notes": ["The bands, and so the gap, were made self-consistent with spin–orbit coupling, with no atom moved.", "The crystal has an inversion, which with time reversal keeps every level twofold, so no band's spins are split.", "The remaining notes are on the crystal's structure and ground state.", "Without spin–orbit coupling, the gap in r²SCAN+rVV10 of a halide of Tl or Pb is typically about 10% too narrow.", "With spin–orbit coupling a gap in r²SCAN+rVV10 is usually too narrow, so it needn't be nearer the real one than the gap without."], "structure": {"cell": {"a": 7.964, "c": 9.756}, "sites": [["Cs", "1a", 0, 0, 0], ["Cs", "2d", "1/3", "2/3", 0.329], ["Sr", "1b", 0, 0, 0.5], ["Pb", "2d", "1/3", "2/3", 0.8328], ["Cl", "3e", 0.5, 0, 0], ["Cl", "6i", 0.166, 0.834, 0.6667]], "relaxed_in": "r²SCAN+rVV10", "starting_structure": "a calculated one from the Alexandria database"}, "values": {"r²SCAN_gap_without_the_coupling_eV": 3.77, "r²SCAN_gap_with_the_coupling_eV": 2.76, "valence_top_at": "Γ", "conduction_bottom_at": "Γ", "valence_spin_splitting_meV": 0, "valence_spin_splitting_coefficient_α_eV_Å": 0, "conduction_spin_splitting_meV": 0, "conduction_spin_splitting_coefficient_α_eV_Å": 0}, "ground_state": {"method": "r²SCAN+rVV10", "program": "dft", "energy_above_hull_meV_per_atom": 36, "magnetic_order": "none"}, "notes_on_the_results": {"notes": ["Without the coupling, the conduction edge at Γ has three levels within 212 meV. With it, the second pair of levels there lies 1.44 eV higher than the first, and the third 1.61 eV higher. The closest fit to one threefold level has a split-off energy of 1.51 eV. That doesn't count as a value, since without the coupling another level lies 708 meV higher, and the coupling here may be strong enough to mingle the two.", "Without the coupling, the valence edge isn't a threefold level that lies clear of the other bands, so it gets no split-off energy."]}, "run_times": {"this_property": ["r²SCAN single point, 2 runs (15 atoms): 16 s (18 k-points) and 28 s (100 k-points) on 4 vCPUs (Intel Xeon).", "r²SCAN single point with band energies (15 atoms, 18 k-points, bands at 44 k-points): 16 s on 16 vCPUs (Intel Xeon).", "r²SCAN single point with band energies (15 atoms, 18 k-points, bands at 3 k-points): 13 s on 4 vCPUs (Intel Xeon).", "r²SCAN+SOC single point with band energies (15 atoms, 18 k-points, with a search for the band edges over many further k-points): 7 s on 16 vCPUs (AMD EPYC).", "Together these used 9.9 vCPU-minutes."]}}